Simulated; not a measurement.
{"formula": "CsTlTcF6", "space_group": "P4_2nm", "property": "refractive index and optical absorption", "method": {"name": "r²SCAN by independent particles, moved to HSE06's gap, without excitons, local fields, phonons or spin–orbit coupling", "program": "dft", "known_error": "We have no test on magnets, and in our tests on 54 other crystals with direct gaps over 1.2 eV, it missed the refractive index measured below the gap by 3% on average."}, "notes": ["In a magnet one shift for all transitions is crude, and those within an ion's own shell, which colour many such crystals, are missing. With Tl, spin–orbit coupling could lower the edge by anything from almost nothing to about 1.2 eV, and no value from this spectrum is corrected for that. If p, d or f levels of Tl form a band edge, spin–orbit coupling mixes them, which can brighten a weak or forbidden transition, though not one that parity forbids.", "Spin–orbit coupling, which is left out, may change the gap and this spectrum.", "The onsets share the error of HSE06's gap. In our one test on a magnet of a 4d or 5d metal HSE06's gap was about 2 eV wider than the measured one, and in 44 magnetic insulators of 3d metals it missed by 0.7 eV on average.", "Coordinates of k are in the reciprocal axes of the conventional cell.", "The remaining notes are on the crystal's structure and ground state.", "r²SCAN can choose the wrong magnetic order, or give one to a crystal that really has none."], "caution": "The crystal's structure or ground state is in some doubt; see the notes after the results.", "structure": {"cell": {"a": 5.761, "c": 12.02}, "sites": [["Cs", "2a", 0, 0, 0], ["Tl", "2a", 0, 0, 0.3252], ["Tc", "2a", 0, 0, 0.667], ["F", "4c", 0.1602, 0.1602, 0.5477], ["F", "4c", 0.1699, 0.1699, 0.7818], ["F", "4c", 0.2611, 0.2611, 0.1713]], "relaxed_in": "r²SCAN", "starting_structure": "a calculated one from the Alexandria database"}, "values": {"refractive_index_at_long_wavelengths": 1.56, "electronic_permittivity": 2.43, "refractive_index_at_589_nm": 1.58, "refractive_index_at_589_nm_by_polarisation": {"across c": 1.57, "along c": 1.59}, "birefringence_at_long_wavelengths": 0.016, "birefringence_at_589_nm": 0.017, "abbe_number": 45, "onset_of_direct_absorption_at_1_per_μm_eV": 5.34, "onset_above_band_gap_eV": 0.96, "onset_of_direct_absorption_at_10_per_μm_eV": 6.29, "direct_absorption_at_589_nm_per_μm": 0, "efficiency_of_an_ideal_solar_cell_0.5_μm_thick_by_direct_absorption_percent": 0.0}, "ground_state": {"method": "r²SCAN", "program": "dft", "energy_above_hull_meV_per_atom": 59, "magnetic_order": "ferromagnetic", "kind_of_order_is_decided_in_this_method": false}, "notes_on_the_results": {"notes": ["Every transition is moved up by 1.47 eV, which makes the least direct gap 5.31 eV, as in HSE06. The band gap in HSE06 is 4.38 eV, and without a phonon or the flip of a spin nothing is absorbed between the two.", "The transition across r²SCAN's least direct gap, at a point near k = (0.48, 0.31, 0.5), is weak: its Kane energy 2|p|²/m is 0.06 eV, as a mean over polarisations (0.04 across c and 0.10 along c). That is summed over the 3 transitions within about 0.03 eV of the lowest. The first transition at that point whose mean Kane energy is 1 eV or more lies 2.30 eV higher.", "The polarisations' onsets lie close together: their spread, from where one reaches 1 per μm to where all do, is 0.03 eV.", "Up to 12 eV, the mean ε₂, smoothed by 0.1 eV, has 5 peaks, of which the lowest in energy and the most prominent are 0.22 at 5.5 eV, 0.95 at 6.4 eV, 4.9 at 7.7 eV and 3.1 at 8.9 eV.", "The remaining notes are on the crystal's structure and ground state.", "The magnetic order is undecided, since the lowest states are too close to rank with confidence.", "The gap depends on the order: in r²SCAN and on the same k-points, another state, with opposed spins and no net moment, has a gap that is 0.05 eV wider.", "Without a U, the gap in r²SCAN of a compound with moments on an open d shell can be several times too narrow."]}, "run_times": {"this_property": ["HSE06 single point with band energies (18 atoms, 16 k-points, bands at 5 k-points, spin-polarised): 2.2 min on 16 vCPUs (Intel Xeon).", "r²SCAN single point with independent-particle optics (18 atoms, 100 k-points, 50-point k-mesh for the optics, 167 bands, k·p interpolation between the k-points, spin-polarised): 57 s on 16 vCPUs (Intel Xeon).", "r²SCAN single point with independent-particle optics (18 atoms, 100 k-points, 1 k-point for the optics, 49 empty bands, spin-polarised): 21 s on 16 vCPUs (AMD EPYC).", "Together these used 55 vCPU-minutes."]}}